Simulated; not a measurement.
{"formula": "PbSnS2", "space_group": "Pmc2_1", "property": "effective masses", "method": {"name": "r²SCAN+rVV10 without spin–orbit coupling or phonons, as the bare bands' conductivity masses, averaged over each edge's carriers at 300 K", "program": "The DFT code and BoltzTraP2 26.3.1", "known_error": "Without spin–orbit coupling, masses in compounds of Tl, Pb, Bi, Po or At can be far off, and in our tests on two lead chalcogenides were about four times the measured ones or more."}, "notes": ["The layers lie in the ab plane.", "A carrier's mass is the harmonic mean over directions.", "The distance to the next band is the least at one k-point, among the states within 0.1 eV of the edge.", "Spin–orbit coupling on its heavy atoms can change the masses markedly.", "Coordinates of k are in the reciprocal axes of the conventional cell.", "The remaining notes are on the crystal's structure and ground state.", "Without spin–orbit coupling, the gap in r²SCAN+rVV10 of a compound of Pb, Bi or Po can be far wider than the real one, as it is in PbTe and Bi₂Te₃.", "With spin–orbit coupling a gap in r²SCAN+rVV10 is usually too narrow, so it needn't be nearer the real one than the gap without."], "caution": "The crystal's structure or ground state is in some doubt; see the notes after the results.", "structure": {"cell": {"a": 4.054, "b": 4.346, "c": 11.448}, "sites": [["Pb", "2a", 0, 0.1352, 0], ["Sn", "2b", 0.5, 0.3781, 0.2399], ["S", "2a", 0, 0.2323, 0.7568], ["S", "2b", 0.5, 0.2966, 0.461]], "relaxed_in": "r²SCAN+rVV10", "starting_structure": "a calculated one from the Materials Project"}, "values": {"electron_mass_mₑ": 0.24, "electron_masses_by_direction_mₑ": {"along a": 0.19, "along b": 0.21, "along c": 0.43}, "electron_mass_within_layers_mₑ": 0.2, "electron_density_of_states_mass_mₑ": 0.4, "effective_density_of_conduction_states_at_300_K_per_cm3": 6.3e+18, "conduction_bottom_at": "near k = (0.35, 0, 0)", "distance_to_the_next_conduction_band_eV": 0.69, "hole_mass_mₑ": 0.54, "hole_masses_by_direction_mₑ": {"along a": 0.35, "along b": 0.52, "along c": 1.3}, "hole_mass_within_layers_mₑ": 0.42, "hole_density_of_states_mass_mₑ": 0.66, "effective_density_of_valence_states_at_300_K_per_cm3": 1.4e+19, "valence_top_at": "zone-boundary point k = (0, 0.5, 0)", "distance_to_the_next_valence_band_eV": 0.19}, "ground_state": {"method": "r²SCAN+rVV10", "program": "dft", "energy_above_hull_meV_per_atom": 0, "magnetic_order": "none"}, "notes_on_the_results": {"notes": ["The remaining notes are on the crystal's structure and ground state.", "Learned potentials relaxed some other structures of this formula and put them higher, and DFT didn't calculate them, so one may still be lower."]}, "run_times": {"this_property": ["r²SCAN+rVV10 single point with band energies (8 atoms, 50 k-points, bands at 60 k-points): 12 s on 4 vCPUs (AMD EPYC).", "r²SCAN+rVV10 single point with band energies, 5 runs (8 atoms, 50 k-points): from 7 s (bands at 251 k-points) to 22 s (bands at 320 k-points) on 16 vCPUs, summing to 68 s.", "BoltzTraP2, band interpolation and Boltzmann transport (8 atoms, 4 bands, 774 irreducible k-points): 22 s on 4 vCPUs (AMD EPYC).", "Together these used 20 vCPU-minutes."]}}